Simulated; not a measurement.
{"formula": "Cs2SrMgAs2", "space_group": "P-4m2", "property": "effective masses", "method": {"name": "r²SCAN+rVV10 without spin–orbit coupling or phonons, as the bare bands' conductivity masses, averaged over each edge's carriers at 300 K", "program": "The DFT code and BoltzTraP2 26.3.1", "known_error": "In our tests against HSE06 with spin–orbit coupling, r²SCAN's mean masses were 8% off for the electrons of 12 semiconductors and 13% off for the holes of nine, which were mostly too light."}, "notes": ["A carrier's mass is the harmonic mean over directions.", "The distance to the next band is the least at one k-point, among the states within 0.1 eV of the edge.", "The remaining notes are on the crystal's structure and ground state.", "The gap in r²SCAN+rVV10 is typically 20 to 30% too narrow, by our tests."], "structure": {"cell": {"a": 5.029, "c": 8.374}, "sites": [["Cs", "2g", 0, 0.5, 0.3683], ["Sr", "1a", 0, 0, 0], ["Mg", "1b", 0.5, 0.5, 0], ["As", "2g", 0, 0.5, 0.8134]], "relaxed_in": "r²SCAN+rVV10", "starting_structure": "a calculated one from the Open Quantum Materials Database"}, "values": {"electron_mass_mₑ": 0.22, "electron_masses_by_direction_mₑ": {"in the ab plane": 0.2, "along c": 0.29}, "electron_density_of_states_mass_mₑ": 0.22, "effective_density_of_conduction_states_at_300_K_per_cm3": 2.5e+18, "conduction_bottom_at": "Γ", "distance_to_the_next_conduction_band_eV": 0.66, "hole_mass_mₑ": 2.6, "hole_masses_by_direction_mₑ": {"in the ab plane": 3.0, "along c": 1.9}, "hole_density_of_states_mass_mₑ": 2.4, "effective_density_of_valence_states_at_300_K_per_cm3": 9.6e+19, "valence_top_at": "A", "distance_to_the_next_valence_band_eV": 0.32}, "ground_state": {"method": "r²SCAN+rVV10", "program": "dft", "energy_above_hull_meV_per_atom": 57, "magnetic_order": "none"}, "run_times": {"this_property": ["r²SCAN+rVV10 single point with band energies, 3 runs (6 atoms, 75 k-points): from 19 s (bands at 65 k-points) to 20 s (bands at 39 k-points) on 4 vCPUs (Intel Xeon), summing to 58 s.", "r²SCAN+rVV10 single point with band energies, 3 runs (6 atoms, 75 k-points): from 5 s (bands at 191 k-points) to 23 s (bands at 320 k-points) on 16 vCPUs, summing to 43 s.", "BoltzTraP2, band interpolation and Boltzmann transport (6 atoms, 5 bands, 309 irreducible k-points): 10 s on 4 vCPUs (AMD EPYC).", "Together these used 16 vCPU-minutes."]}}